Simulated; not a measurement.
{"formula": "FeH3", "space_group": "Pm-3m", "property": "Bader charges", "method": {"name": "r²SCAN, with Bader's analysis of the density", "program": "our DFT code", "known_error": "In our tests on over 100 crystals, our DFT code's and VASP's mean charges of an element differed by 0.01 e in the median, and by about 0.3 e at most, in perchlorates, where our DFT code's match a calculation with all the electrons."}, "notes": ["A Bader charge is not an oxidation state: in a salt it's usually smaller, and in an alloy it also counts how the atoms share the space.", "Our own script averages the atoms' charges, and gives any maximum of the density on a bond between two like atoms of a non-metal or metalloid to those atoms.", "Electrons between the atoms, as in an electride, count as an atom's unless the density has a maximum there.", "The remaining notes are on the crystal's structure and ground state.", "r²SCAN can give a metal moments that are too large, or that the real one lacks, and can choose the wrong order."], "caution": "The crystal's structure or ground state is in some doubt; see the notes after the results.", "structure": {"cell": {"a": 2.664}, "sites": [["Fe", "1a", 0, 0, 0], ["H", "3c", 0, 0.5, 0.5]], "relaxed_in": "r²SCAN", "starting_structure": "a calculated one from the Open Quantum Materials Database"}, "values": {"mean_charges_e": {"Fe": 0.66, "H": -0.22}, "mean_basin_volumes_Å3": {"Fe": 8.8, "H": 3.4}}, "ground_state": {"method": "r²SCAN", "program": "our DFT code", "energy_above_hull_meV_per_atom": 391, "magnetic_order": "antiferromagnetic"}, "notes_on_the_results": {"notes": ["The remaining notes are on the crystal's structure and ground state.", "In its magnetic order, a distortion strains the crystal by up to 1.6%, which is averaged out in the structure that is given."]}, "run_times": {"this_property": ["Our DFT code, r²SCAN single point with Bader charges (8 atoms, 2,106 k-points, spin-polarised): 16 s on 4 vCPUs (AMD EPYC)."]}}